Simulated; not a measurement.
{"formula": "Cs2P2Se6", "space_group": "Immm", "property": "effective masses", "method": {"name": "r²SCAN+rVV10 without spin–orbit coupling or phonons, as the bare bands' conductivity masses, averaged over each edge's carriers at 300 K", "program": "The DFT code and BoltzTraP2 26.3.1", "known_error": "In our tests against HSE06 with spin–orbit coupling, r²SCAN's mean masses were 8% off for the electrons of 12 semiconductors and 13% off for the holes of nine, which were mostly too light."}, "notes": ["A carrier's mass is the harmonic mean over directions.", "The distance to the next band is the least at one k-point, among the states within 0.1 eV of the edge.", "Coordinates of k are in the reciprocal axes of the conventional cell.", "The remaining notes are on the crystal's structure and ground state.", "The gap in r²SCAN+rVV10 is typically 20 to 30% too narrow, by our tests."], "values": {"electron_mass_mₑ": 0.92, "electron_masses_by_direction_mₑ": {"along a": 0.67, "along c": 0.8, "along b": 1.9}, "electron_density_of_states_mass_mₑ": 2.8, "effective_density_of_conduction_states_at_300_K_per_cm3": 1.2e+20, "conduction_bottom_at": "zone-boundary point k = (0, 0.5, 0.5)", "distance_to_the_next_conduction_band_eV": 0.36, "hole_mass_mₑ": 1.0, "hole_masses_by_direction_mₑ": {"along a": 0.52, "along c": 1.1, "along b": 8.1}, "hole_density_of_states_mass_mₑ": 2.9, "effective_density_of_valence_states_at_300_K_per_cm3": 1.3e+20, "valence_top_at": "near k = (0, 0, 0.3)", "distance_to_the_next_valence_band_eV": 0.09}, "structure": {"cell": {"a": 7.417, "b": 8.857, "c": 9.808}, "sites": [["Cs", "4g", 0, 0.2692, 0], ["P", "4i", 0, 0, 0.3383], ["Se", "4h", 0, 0.1902, 0.5], ["Se", "8m", 0.2471, 0, 0.2264]], "relaxed_in": "r²SCAN+rVV10", "starting_structure": "a calculated one, made by putting other elements into a structure from the Materials Project or the Crystallography Open Database and relaxing it with the learned potential PET-OMat"}, "ground_state": {"method": "r²SCAN+rVV10", "program": "dft", "energy_above_hull_meV_per_atom": 0, "magnetic_order": "none"}, "run_times": {"this_property": ["r²SCAN+rVV10 single point with band energies (10 atoms, 3×3×3 k-mesh, bands at 38 k-points): 15 s on 4 vCPUs (Intel Xeon).", "r²SCAN+rVV10 single point with band energies, 4 runs (10 atoms, 3×3×3 k-mesh): from 10 s (bands at 251 k-points) to 19 s (bands at 320 k-points) on 16 vCPUs (AMD EPYC), summing to 54 s.", "BoltzTraP2, band interpolation and Boltzmann transport (10 atoms, 6 bands, 440 irreducible k-points): 5 s on 4 vCPUs (Intel Xeon).", "Together these used 16 vCPU-minutes."]}}